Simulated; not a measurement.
{"title": "As in place of Ge, by its depth in Ge(001)-2×1", "sort": "surface segregation", "process": "epitaxy on Ge from the vapour, or its doping, pretreatment or contamination", "equation": "As (deep) + Ge (shallow) → As (shallow) + Ge (deep)", "surface": "Ge(001)-2×1: rows of dimers, four to a cell. It is clean.", "series": [{"series": "surface segregation, as the crystal changes (dopant: As; face: (001)-2×1; cover: none)", "what_changes": "the crystal", "here": "Ge, in a cell of four dimers"}, {"series": "surface segregation, as the dopant changes (crystal: Ge; face: (001)-2×1; cover: none; in a cell of four dimers)", "what_changes": "the dopant", "here": "As"}, {"series": "surface segregation, as the face changes (dopant: As; crystal: Ge; cover: none)", "what_changes": "the face", "here": "(001)-2×1, in a cell of four dimers"}, {"series": "surface segregation, as the cover changes (dopant: As; crystal: Ge; face: (001)-2×1; in a cell of four dimers)", "what_changes": "the cover", "here": "none"}, {"series": "surface segregation, as the strain changes (dopant: As; crystal: Ge; face: (001)-2×1; cover: none; in a cell of four dimers)", "what_changes": "the strain", "here": "none"}], "method": {"slab": "The slab has 14 atomic layers, and was built at the bulk's r²SCAN+rVV10 lattice constants. Its lowest two layers are held, as is the underside's ending of H. The top's reconstruction and cover were chosen, and weren't tested against others. The dopant was relaxed from the lattice's sites. No other form, such as an interstitial, was searched for. For this record DFT relaxed all but the 32 held atoms of the slab's 128 (Ge₁₁₁AsH₁₆), in a periodic cell of 11.31 by 11.31 Å at 90° (1.28 nm²) that is 32.5 Å high.", "dft": "Plane-wave PAW DFT in our DFT code, with a cutoff of 510 eV (around which the plane waves fade out), a 2×2 mesh of k-points shifted from Γ by 0.5 and 0.5 of a step, Gaussian smearing of 0.02 eV and a dipole correction. Structures were converged on r²SCAN+rVV10's own forces, to 0.03 eV/Å unless a doubt says otherwise, by our optimiser, in which a learned potential only chooses the next point. Each energy is then a single point with a search for lower electronic states, magnetic ones included. The values in HSE06-D3(BJ), rev-vdW-DF2 and RPBE are such single points on r²SCAN+rVV10's structures, and not those methods' own minima or saddles. RPBE has no dispersion term, so can put a state that dispersion binds, as it does a large adsorbed molecule, far too high.", "search": "Each slab was relaxed by DFT from the built lattice, with no search for rebuilt forms, so a lower form may exist.", "warnings": "The optimiser's points go through the program's interface for dynamics, which can warn of a trajectory's energy whenever the search jumps to an unrelated structure. A real change of electronic state at a given structure shows against its single point, and is then listed as a doubt."}, "known_errors": ["This sort of step missed our check against measurements. Against 6 measured segregation enthalpies on Si(001) and Ge(001), r²SCAN+rVV10 was off by 0.29 eV on average (53% of their mean size), and too low in 4. On the same structures the error was 0.30 eV (53%) in HSE06-D3(BJ), 0.26 eV (47%) in rev-vdW-DF2, 0.28 eV (51%) in RPBE. Of 9 differences over 0.3 eV between those cases, r²SCAN+rVV10 had the right sign in 8, and was off by 0.39 eV (72%) on average. The references are all one laboratory's, from growth that may not have reached equilibrium, and no compound was checked.", "On our structures, mostly of non-metals, VASP's single points repeated 133 of r²SCAN+rVV10's barriers to 0.008 eV on average (1% of their mean size), and 159 reaction energies to 0.012 eV (1%). A finer k-mesh moved such values by under 0.01 eV on average (under 1%), and by 0.17 eV at most.", "Segregation energies can depend more on the k-mesh than that average, where the dopant gives a carrier. A dopant can also give its carrier to the surface's own states, and its energy then needn't have levelled off by the deep reference's layer.", "Energies are electronic ones, extrapolated to no smearing, with no zero-point, thermal or entropy terms and no spin–orbit coupling. They hold for this slab and coverage, and the slab's size wasn't varied for this case."], "values": [{"quantity": "segregation energy to the top atomic layer", "definition": "The neutral slab's energy with the As atom there, less that with it in the ninth atomic layer, so it's negative where the shallower site is favoured. There is one As atom to 128 Å² of the face, so neither state is the dilute bulk's.", "eV": {"r²SCAN+rVV10": -0.99, "HSE06-D3(BJ)": -0.95, "rev-vdW-DF2": -0.76, "RPBE": -0.76}, "agreement": "The slab's 3 methods with dispersion agree on the sign, and span 0.23 eV, or 23% of r²SCAN+rVV10's value. RPBE, without dispersion, has the same sign as r²SCAN+rVV10."}, {"quantity": "segregation energy to the second atomic layer", "definition": "As for the value before, at this site.", "eV": {"r²SCAN+rVV10": -0.55, "HSE06-D3(BJ)": -0.57, "rev-vdW-DF2": -0.46, "RPBE": -0.45}, "agreement": "The slab's 3 methods with dispersion agree on the sign, and span 0.11 eV, or 20% of r²SCAN+rVV10's value. RPBE, without dispersion, has the same sign as r²SCAN+rVV10."}, {"quantity": "segregation energy to the third atomic layer (between the dimer rows)", "definition": "As for the value before, at this site.", "eV": {"r²SCAN+rVV10": -0.21, "HSE06-D3(BJ)": -0.24, "rev-vdW-DF2": -0.16, "RPBE": -0.16}, "agreement": "The slab's 3 methods with dispersion agree on the sign, and span 0.08 eV, or 38% of r²SCAN+rVV10's value. RPBE, without dispersion, has the same sign as r²SCAN+rVV10."}, {"quantity": "segregation energy to the third atomic layer (under a dimer row)", "definition": "As for the value before, at this site.", "eV": {"r²SCAN+rVV10": -0.51, "HSE06-D3(BJ)": -0.55, "rev-vdW-DF2": -0.42, "RPBE": -0.42}, "agreement": "The slab's 3 methods with dispersion agree on the sign, and span 0.13 eV, or 25% of r²SCAN+rVV10's value. RPBE, without dispersion, has the same sign as r²SCAN+rVV10."}, {"quantity": "segregation energy to the fourth atomic layer (between the dimer rows)", "definition": "As for the value before, at this site.", "eV": {"r²SCAN+rVV10": -0.22, "HSE06-D3(BJ)": -0.24, "rev-vdW-DF2": -0.17, "RPBE": -0.17}, "agreement": "The slab's 3 methods with dispersion agree on the sign, and span 0.07 eV, or 32% of r²SCAN+rVV10's value. RPBE, without dispersion, has the same sign as r²SCAN+rVV10."}, {"quantity": "segregation energy to the fourth atomic layer (under a dimer row)", "definition": "As for the value before, at this site.", "eV": {"r²SCAN+rVV10": -0.45, "HSE06-D3(BJ)": -0.48, "rev-vdW-DF2": -0.35, "RPBE": -0.35}, "agreement": "The slab's 3 methods with dispersion agree on the sign, and span 0.13 eV, or 29% of r²SCAN+rVV10's value. RPBE, without dispersion, has the same sign as r²SCAN+rVV10."}, {"quantity": "segregation energy to the sixth atomic layer", "definition": "As for the value before, at this site.", "eV": {"r²SCAN+rVV10": -0.17, "HSE06-D3(BJ)": -0.19, "rev-vdW-DF2": -0.13, "RPBE": -0.13}, "agreement": "The slab's 3 methods with dispersion agree on the sign, and span 0.06 eV, or 35% of r²SCAN+rVV10's value. RPBE, without dispersion, has the same sign as r²SCAN+rVV10."}], "notes": ["In HSE06-D3(BJ) the total moment of 8 of the states doesn't fit the number of electrons, since levels are partly filled over the k-points. A state with a gap may lie lower in that method."], "states": {"about": "All of these are r²SCAN+rVV10's, unless a key names another method. An atom's number is its place in the cell, and a bonded neighbour is any atom within about 1.3 times the sum of the covalent radii, which at a saddle can be a mere contact. Bader's charges are left out where their basins were doubtful, and on a slab with covalent bonds between like atoms, where their signs can mislead. Löwdin's are on another scale, and are too positive by the electrons that their orbitals miss, as their mean shows. A slab's gap and edges are those of the whole thin slab at its k-points, surface states and underside included, so they aren't the material's own. Those points omit Γ, so they can overstate even the slab's gap, and serve only to compare states. The dipole is the whole cell's, and is positive where its positive end is on top.", "each": [{"state": "As in the top atomic layer", "formula": "Ge₁₁₁AsH₁₆", "forms_relaxed_by_dft": 2, "bonded_neighbours_Å": {"As6": "Ge8 2.47, Ge13 2.49, Ge12 2.49"}, "loewdin_charges_e": {"As6": -0.04, "mean of all atoms": 0.03}, "gap_eV": {"r²SCAN+rVV10": 0.0, "HSE06-D3(BJ)": 0.0}, "dipole_e_Å": -0.08, "positions_Å": "As6 6.18 6.17 25.36; Ge8 7.86 7.86 24.70; Ge12 7.11 4.36 23.93; Ge13 4.36 7.11 23.93"}, {"state": "As in the second atomic layer", "formula": "Ge₁₁₁AsH₁₆", "forms_relaxed_by_dft": 4, "bonded_neighbours_Å": {"As12": "Ge6 2.45, Ge22 2.48, Ge20 2.52, Ge4 2.59"}, "loewdin_charges_e": {"As12": 0.06, "mean of all atoms": 0.03}, "gap_eV": {"r²SCAN+rVV10": 0.0, "HSE06-D3(BJ)": 0.0}, "dipole_e_Å": -0.11, "positions_Å": "Ge4 8.90 3.31 25.58; Ge6 6.33 6.45 24.70; As12 7.20 4.30 23.91; Ge20 5.62 2.81 22.63; Ge22 8.55 5.69 22.36"}, {"state": "As in the third atomic layer (between the dimer rows)", "formula": "Ge₁₁₁AsH₁₆", "forms_relaxed_by_dft": 2, "bonded_neighbours_Å": {"As20": "Ge26 2.51, Ge27 2.51, Ge9 2.52, Ge12 2.52"}, "loewdin_charges_e": {"As20": 0.1, "mean of all atoms": 0.03}, "gap_eV": {"r²SCAN+rVV10": 0.0, "HSE06-D3(BJ)": 0.0}, "dipole_e_Å": -0.17, "positions_Å": "Ge9 4.06 1.41 24.01; Ge12 7.25 4.25 24.01; As20 5.66 2.83 22.66; Ge26 7.09 1.37 21.21; Ge27 4.23 4.29 21.21"}, {"state": "As in the third atomic layer (under a dimer row)", "formula": "Ge₁₁₁AsH₁₆", "forms_relaxed_by_dft": 2, "bonded_neighbours_Å": {"As22": "Ge30 2.45, Ge28 2.45, Ge12 2.51, Ge14 2.51"}, "loewdin_charges_e": {"As22": 0.09, "mean of all atoms": 0.03}, "gap_eV": {"r²SCAN+rVV10": 0.0, "HSE06-D3(BJ)": 0.0}, "dipole_e_Å": -0.15, "positions_Å": "Ge12 7.22 4.25 23.99; Ge14 9.75 7.07 23.99; As22 8.48 5.66 22.35; Ge28 9.93 4.20 21.00; Ge30 7.04 7.11 21.00"}, {"state": "As in the fourth atomic layer (between the dimer rows)", "formula": "Ge₁₁₁AsH₁₆", "forms_relaxed_by_dft": 2, "bonded_neighbours_Å": {"As27": "Ge38 2.51, Ge35 2.52, Ge21 2.53, Ge20 2.53"}, "loewdin_charges_e": {"As27": 0.08, "mean of all atoms": 0.03}, "gap_eV": {"r²SCAN+rVV10": 0.0, "HSE06-D3(BJ)": 0.0}, "dipole_e_Å": -0.24, "positions_Å": "Ge20 5.68 2.80 22.72; Ge21 2.80 5.68 22.72; As27 4.26 4.26 21.22; Ge35 2.85 2.85 19.69; Ge38 5.66 5.66 19.69"}, {"state": "As in the fourth atomic layer (under a dimer row)", "formula": "Ge₁₁₁AsH₁₆", "forms_relaxed_by_dft": 2, "bonded_neighbours_Å": {"As30": "Ge38 2.47, Ge40 2.47, Ge22 2.48, Ge24 2.48"}, "loewdin_charges_e": {"As30": 0.07, "mean of all atoms": 0.03}, "gap_eV": {"r²SCAN+rVV10": 0.0, "HSE06-D3(BJ)": 0.0}, "dipole_e_Å": -0.22, "positions_Å": "Ge22 8.52 5.64 22.44; Ge24 5.63 8.52 22.45; As30 7.08 7.08 21.03; Ge38 5.62 5.62 19.69; Ge40 8.55 8.55 19.70"}, {"state": "As in the sixth atomic layer", "formula": "Ge₁₁₁AsH₁₆", "forms_relaxed_by_dft": 2, "bonded_neighbours_Å": {"As44": "Ge52 2.48, Ge38 2.50, Ge36 2.50, Ge54 2.50"}, "loewdin_charges_e": {"As44": 0.09, "mean of all atoms": 0.03}, "gap_eV": {"r²SCAN+rVV10": 0.0, "HSE06-D3(BJ)": 0.0}, "dipole_e_Å": -0.38, "positions_Å": "Ge36 8.47 2.76 19.76; Ge38 5.62 5.66 19.75; As44 7.05 4.22 18.30; Ge52 5.63 2.80 16.84; Ge54 8.51 5.68 16.89"}, {"state": "As in the ninth atomic layer", "formula": "Ge₁₁₁AsH₁₆", "forms_relaxed_by_dft": 2, "bonded_neighbours_Å": {"As70": "Ge77 2.49, Ge76 2.49, Ge59 2.50, Ge62 2.51"}, "loewdin_charges_e": {"As70": 0.09, "mean of all atoms": 0.03}, "gap_eV": {"r²SCAN+rVV10": 0.0, "HSE06-D3(BJ)": 0.0}, "dipole_e_Å": -0.59, "positions_Å": "Ge59 4.21 4.21 15.49; Ge62 7.10 7.09 15.54; As70 5.66 5.66 14.06; Ge76 7.10 4.22 12.63; Ge77 4.22 7.10 12.63"}]}, "run_times": ["r²SCAN+rVV10 relaxation in our DFT code, with the learned potential PET-MAD choosing the steps, 18 runs (128 atoms): 430 to 640 s each on 32 vCPUs (AMD EPYC, AMD EPYC 9755, Intel Xeon).", "r²SCAN+rVV10 single point in our DFT code, with a search for lower electronic states, 18 runs (128 atoms): 161 to 464 s each on 32 vCPUs (AMD EPYC, AMD EPYC 9755, Intel Xeon).", "rev-vdW-DF2 single point in our DFT code, with a search for lower electronic states, 8 runs (128 atoms): 112 to 396 s each on 32 vCPUs (AMD EPYC, AMD EPYC 9755, Intel Xeon).", "RPBE single point in our DFT code, with a search for lower electronic states, 8 runs (128 atoms): 100 to 291 s each on 32 vCPUs (AMD EPYC, AMD EPYC 9755, Intel Xeon).", "HSE06-D3(BJ) single point in our DFT code, with a search for lower electronic states, 8 runs (128 atoms): 559 to 3,267 s each on 60 vCPUs (AMD EPYC, Intel Xeon)."]}